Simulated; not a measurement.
{"series": "Capture at the (+3/+2) level of In_Ga in wurtzite GaN, alone and with a neighbouring defect", "what_changes": "the neighbour", "about": "These values are gathered from the members' own records, and the series may have further members that aren't given here. A pair of members is compared in the methods that have both. The methods disagree on it if two put it in opposite orders, each by more than any stated margin, and it's otherwise too close to tell if one is within that margin. Signs are counted likewise. A percentage is null where the mean size is within the margin. Agreement between methods doesn't show that they're right.", "quantities": [{"quantity": "the level above the valence band, in eV", "methods_and_checks": ["DFT, in supercells of 120 to 224 sites, with the screened hybrid HSE06, r²SCAN with 1/ε∞ of exact exchange (DD-r²SCAN), the middle-range hybrid HISS and plain r²SCAN. Each has its own band edges and its own curves, along the line between the two charges' minima. A small v is a vacancy. HSE06's levels passed their lab check, missing 55 measured ones, mostly in Si, Ge and GaN, by 0.13 eV on average (10% of the gap), while HISS's and r²SCAN's failed it. HSE06's differences within a host missed by 0.14 eV, nearly their own mean size, its only three in oxides were about 0.4 eV too shallow, and no gate oxide or silicon nitride was checked."], "members": [{"member": "In_Ga–v_N", "note": "It's outside the gap in r²SCAN.", "HSE06": 0.06, "DD-r²SCAN": 0.25, "HISS": 0.46, "r²SCAN": -0.52}, {"member": "In_Ga–Ga_i", "note": "+2 is never the stable charge.", "HSE06": 2.05, "DD-r²SCAN": 2.2, "HISS": 2.38, "r²SCAN": 1.42}], "agreement": {"margin": 0.03, "all methods": {"on_each_member's_sign": {"agree": 1, "disagree": 1}, "on_each_pair's_order": {"agree": 1, "disagree": 0}}, "DD-r²SCAN against HSE06": {"on_each_member's_sign": {"agree": 2, "disagree": 0}, "on_each_pair's_order": {"agree": 1, "disagree": 0}, "mean_difference": 0.17, "mean_absolute_difference_as_percent_of_the_mean_size": 16.1, "mean_absolute_difference_in_changes_between_members_as_percent_of_their_mean_size": 2.0}, "HISS against HSE06": {"on_each_member's_sign": {"agree": 2, "disagree": 0}, "on_each_pair's_order": {"agree": 1, "disagree": 0}, "mean_difference": 0.365, "mean_absolute_difference_as_percent_of_the_mean_size": 34.6, "mean_absolute_difference_in_changes_between_members_as_percent_of_their_mean_size": 3.5}, "r²SCAN against HSE06": {"on_each_member's_sign": {"agree": 1, "disagree": 1}, "on_each_pair's_order": {"agree": 1, "disagree": 0}, "mean_difference": -0.605, "mean_absolute_difference_as_percent_of_the_mean_size": 57.3, "mean_absolute_difference_in_changes_between_members_as_percent_of_their_mean_size": 2.5}}}, {"quantity": "the mean of the two charges' relaxation energies, in eV", "methods_and_checks": ["DFT, in supercells of 120 to 224 sites, with the screened hybrid HSE06, r²SCAN with 1/ε∞ of exact exchange (DD-r²SCAN), the middle-range hybrid HISS and plain r²SCAN. Each has its own band edges and its own curves, along the line between the two charges' minima. A small v is a vacancy. These missed their lab check: 20 in HSE06, mostly in GaN, were too large by 0.17 eV on average (53% of their mean), as an offset and not a factor, though changes within a host were good to 28%."], "members": [{"member": "In_Ga–v_N", "note": "r²SCAN's rests on an extended curve.", "HSE06": 0.83, "DD-r²SCAN": 0.84, "HISS": 0.93, "r²SCAN": 0.7}, {"member": "In_Ga–Ga_i", "note": "+2 is never the stable charge. HSE06's, DD-r²SCAN's and r²SCAN's rest on an extended curve.", "HSE06": 0.94, "DD-r²SCAN": 1.01, "HISS": 1.09, "r²SCAN": 0.82}], "agreement": {"margin": 0.03, "all methods": {"on_each_member's_sign": {"agree": 2, "disagree": 0}, "on_each_pair's_order": {"agree": 1, "disagree": 0}}, "DD-r²SCAN against HSE06": {"on_each_member's_sign": {"agree": 2, "disagree": 0}, "on_each_pair's_order": {"agree": 1, "disagree": 0}, "mean_difference": 0.04, "mean_absolute_difference_as_percent_of_the_mean_size": 4.5, "mean_absolute_difference_in_changes_between_members_as_percent_of_their_mean_size": 54.5}, "HISS against HSE06": {"on_each_member's_sign": {"agree": 2, "disagree": 0}, "on_each_pair's_order": {"agree": 1, "disagree": 0}, "mean_difference": 0.125, "mean_absolute_difference_as_percent_of_the_mean_size": 14.1, "mean_absolute_difference_in_changes_between_members_as_percent_of_their_mean_size": 45.5}, "r²SCAN against HSE06": {"on_each_member's_sign": {"agree": 2, "disagree": 0}, "on_each_pair's_order": {"agree": 1, "disagree": 0}, "mean_difference": -0.125, "mean_absolute_difference_as_percent_of_the_mean_size": 14.1, "mean_absolute_difference_in_changes_between_members_as_percent_of_their_mean_size": 9.1}}}, {"quantity": "the classical barrier to capturing an electron, in eV, where the level is in the gap and the curves give one under 2.5", "methods_and_checks": ["DFT, in supercells of 120 to 224 sites, with the screened hybrid HSE06, r²SCAN with 1/ε∞ of exact exchange (DD-r²SCAN), the middle-range hybrid HISS and plain r²SCAN. Each has its own band edges and its own curves, along the line between the two charges' minima. A small v is a vacancy. These missed their lab check: half of 16 in HSE06 were 0.12 to 2.3 eV where the measured activation energy is under 0.09, so a high one doesn't show that the real capture is slow."], "members": [{"member": "In_Ga–v_N", "note": "HSE06's, DD-r²SCAN's and HISS's rest on an extended curve."}, {"member": "In_Ga–Ga_i", "note": "+2 is never the stable charge. HSE06's, DD-r²SCAN's and r²SCAN's rest on an extended curve.", "HSE06": 0.07, "r²SCAN": 0.04}]}, {"quantity": "the classical barrier to capturing a hole, in eV, where the level is in the gap and the curves give one under 2.5", "methods_and_checks": ["DFT, in supercells of 120 to 224 sites, with the screened hybrid HSE06, r²SCAN with 1/ε∞ of exact exchange (DD-r²SCAN), the middle-range hybrid HISS and plain r²SCAN. Each has its own band edges and its own curves, along the line between the two charges' minima. A small v is a vacancy. These missed their lab check: half of 16 in HSE06 were 0.12 to 2.3 eV where the measured activation energy is under 0.09, so a high one doesn't show that the real capture is slow."], "members": [{"member": "In_Ga–v_N", "HISS": 0.05}, {"member": "In_Ga–Ga_i", "note": "+2 is never the stable charge.", "r²SCAN": 0.09}]}]}